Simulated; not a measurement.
{"formula": "LaNiO2", "space_group": "P4/mmm", "property": "lattice thermal conductivity", "of": {"temperature_K": 300}, "method": {"name": "the phonons' Boltzmann equation with three-phonon, four-phonon and isotope scattering but none by electrons or spins, and wave-like tunnelling between branches, on forces from r²SCAN+U", "program": "The DFT code, phono3py 4.13 and FourPhonon 1.3, with our own scripts for the force constants", "known_error": "In our test on six metals, against the lattice's part in published calculations that have the electrons' scattering, three came within 15% and three were about 2 to 4 times too high, and four carbides and nitrides that we checked for their high values were 4 to 9 times too high."}, "notes": ["The crystal is taken as perfectly ordered, and any mixing of its elements on one kind of site, as in a solid solution, would usually lower the conductivity, and greatly if their masses differ widely.", "The conductivity is a mean over directions, for the perfect lattice as it is at 0 K, whether or not that survives to this temperature.", "The force constants were fitted to the forces in 70 randomly displaced supercells, without the long-range forces of Born charges, which need a gap.", "The forces are those of the antiferromagnetic state that was calculated, at 0 K. Heat that the spins carry is left out, and so is their scattering of phonons. That scattering would lower the lattice's part, above all where the spins are disordered.", "The strongest bonds set the cubic forces' share, which says little of a loosely held atom.", "The carriers' medians are weighted by the heat that each mode carries, and that of the free path needn't be the product of the other two. These medians follow whichever modes still carry the heat, so more scattering can raise them.", "Branches are counted from the lowest at each wavevector.", "The phonons' mesh has 3,825 wavevectors, and a listed mode's share of the heat is that of all its equivalent wavevectors together. The modes nearest Γ also stand for the longer waves that the mesh misses, so their shares, and those of the lowest frequencies, depend on the mesh.", "Tunnelling between branches is in the conductivity, and is left out of the shares of the heat and of the medians.", "The grains' walls are taken to scatter every phonon. The values by axis within one grain have the bulk crystal's tunnelling.", "The heat capacity and the diffusivity too are the vibrations' alone.", "The supercells' electrons are smeared by 0.2 eV, which weakens any anomaly that comes from the Fermi surface.", "Wavevectors q are in the reciprocal axes of the conventional cell.", "The remaining notes are on the crystal's structure and ground state.", "r²SCAN+U can choose the wrong magnetic order, or give one to a crystal that really has none."], "caution": "Some of these results are doubtful; see the notes after them.", "structure": {"cell": {"a": 3.984, "c": 3.339}, "sites": [["La", "1a", 0, 0, 0], ["Ni", "1d", 0.5, 0.5, 0.5], ["O", "2e", 0, 0.5, 0.5]], "relaxed_in": "r²SCAN+U (U = 2.4 eV on Ni)", "starting_structure": "a calculated one from the Materials Project"}, "values": {"conductivity_W_per_m_K": 6.9, "conductivity_by_axis_W_per_m_K": {"a": 7.3, "b": 7.3, "c": 6.1}, "isotopically_pure_conductivity_W_per_m_K": 7.0, "conductivity_in_100_nm_grains_W_per_m_K": 5.5, "conductivity_by_axis_within_one_100_nm_grain_W_per_m_K": {"a": 5.7, "b": 5.7, "c": 5.1}, "frequency_below_which_heat_is_carried_in_100_nm_grains_cm-1": {"50%": 115, "90%": 400}, "percent_of_heat_by_the_lowest_three_branches_in_100_nm_grains": 54, "lattice_thermal_diffusivity_mm2_per_s": 2.5, "isochoric_heat_capacity_MJ_per_m3_K": 2.7, "heat_carriers": {"median_free_path_nm": 6.9, "median_speed_km_per_s": 3.1, "median_lifetime_ps": 3.2, "percent_of_heat_capacity_that_carries_half_the_heat": 5.9}, "frequency_below_which_heat_is_carried_cm-1": {"50%": 92, "90%": 354}, "percent_of_heat_by_frequency_cm-1": {"0 to 50": 23, "50 to 100": 31, "100 to 150": 13, "150 to 200": 11, "200 to 250": 7, "250 to 300": 4, "300 to 350": 1, "350 to 400": 2, "400 to 450": 2, "450 to 500": 3, "over 500": 3}, "percent_of_heat_by_branch": {"1": 17, "2": 28, "3": 17, "4": 6, "5": 6, "6": 6, "7 to 12": 19}, "modes_that_carry_the_most_heat": [{"branch": 2, "at": "q = (1/15, 0, 0)", "equivalent_wavevectors": 4, "frequency_cm-1": 20, "speed_km_per_s": 3.6, "lifetime_ps": 210, "percent_of_heat": 5.8}, {"branch": 3, "at": "q = (1/15, 1/15, 0)", "equivalent_wavevectors": 4, "frequency_cm-1": 50, "speed_km_per_s": 5.8, "lifetime_ps": 29, "percent_of_heat": 1.9}, {"branch": 3, "at": "q = (1/15, 0, 0)", "equivalent_wavevectors": 4, "frequency_cm-1": 36, "speed_km_per_s": 6.2, "lifetime_ps": 20, "percent_of_heat": 1.7}, {"branch": 1, "at": "q = (1/15, 0, 1/17)", "equivalent_wavevectors": 8, "frequency_cm-1": 25, "speed_km_per_s": 3.1, "lifetime_ps": 40, "percent_of_heat": 1.6}, {"branch": 2, "at": "q = (1/15, 0, 1/17)", "equivalent_wavevectors": 8, "frequency_cm-1": 30, "speed_km_per_s": 3.6, "lifetime_ps": 28, "percent_of_heat": 1.4}, {"branch": 3, "at": "q = (0, 0, 1/17)", "equivalent_wavevectors": 2, "frequency_cm-1": 34, "speed_km_per_s": 5.7, "lifetime_ps": 36, "percent_of_heat": 1.4}, {"branch": 3, "at": "q = (1/15, 0, 1/17)", "equivalent_wavevectors": 8, "frequency_cm-1": 43, "speed_km_per_s": 5.2, "lifetime_ps": 12, "percent_of_heat": 1.3}, {"branch": 3, "at": "q = (1/15, 1/15, 1/17)", "equivalent_wavevectors": 8, "frequency_cm-1": 54, "speed_km_per_s": 5.2, "lifetime_ps": 11, "percent_of_heat": 1.0}], "heat_capacity_weighted_anharmonic_linewidth_percent_of_frequency": 3.5, "cubic_forces_at_classical_thermal_displacements_percent_of_harmonic": 19, "four_phonon_percent_of_heat_carrying_phonons_scattering": 9, "tunnelling_percent_of_conductivity": 4}, "ground_state": {"method": "r²SCAN+U", "program": "dft", "energy_above_hull_meV_per_atom": 230, "magnetic_order": "antiferromagnetic"}, "notes_on_the_results": {"notes": ["In r²SCAN+U the crystal has no gap, or one of under 0.1 eV. Heat that electrons carry, which is most of a good metal's, is left out, and so is their scattering of phonons. In our test, InAs, InSb and black phosphorus, whose calculated gaps are under 0.1 eV, came within 13% of their measured conductivities. Cu, TiC and θ-TaN came within 15% of the lattice's part in published calculations that have that scattering, but W was 4 times as high. Al was about 2 to 3.5 times as high as published even without it. TiN, HfN, TaC and NbC, which were checked for their high values, were 4 to 9 times as high as published lattice parts.", "The conductivity would be 10% higher without four-phonon scattering, and 1% higher in the relaxation-time approximation.", "Our own correction for the longest sound waves, which phono3py's mesh samples poorly, gives 7% of the conductivity.", "Tunnelling isn't calculated again for the mean values without four-phonon scattering, with one isotope of each element and in grains, but is held at 0.28 W/(m K).", "By the fitted force constants, the lowest optical mode at Γ is 118 cm⁻¹, moving the atoms mostly along c, with 59% of its kinetic energy on Ni and 36% on La; and the lowest mode of the waves that double the cell, at X, is 61 cm⁻¹, moving the atoms mostly along c, with 87% of its kinetic energy on La and 13% on O.", "A separate calculation of its harmonic spectrum, by frozen waves, found no imaginary mode at its own wavevectors.", "The remaining notes are on the crystal's structure and ground state.", "The lowest calculated mixture of competing phases rests on the fitted energy of Ni, with which that metal's compounds are usually off by 0.1 eV for each of its atoms, and seldom by over 0.3. Alloys and other metal-rich compounds of Ni are left out in r²SCAN+U, and one of them might lower the mixture.", "The crystal comes out as a metal with its U, which suits insulators: a U favours moments, and an order of charges or orbitals that would open a gap can be missed."]}, "run_times": {"this_property": ["Drawing of randomly displaced supercells: 1 s on 4 vCPUs (AMD EPYC).", "r²SCAN+U single point, 74 runs (spin-polarised): from 36 s (24 atoms, 48 k-points) to 3.0 min (40 atoms, 72 k-points) on 16 vCPUs (AMD EPYC), summing to 97 min.", "phono3py and FourPhonon, phonon Boltzmann transport with three-phonon scattering and randomly sampled four-phonon processes, after a fit of force constants to given forces (4 atoms, 3,825 three-phonon q-points): 2.7 min on 16 vCPUs (AMD EPYC).", "Together these used 27 vCPU-hours."]}}